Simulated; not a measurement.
{"formula": "CuPdO2", "space_group": "Pmmm", "property": "orbital make-up of the electronic states", "method": {"name": "r²SCAN+U (U = 3 eV on Cu), with Löwdin's projections of the states", "program": "our DFT code", "known_error": "In our tests on eleven compounds of Cr to Ni, VASP's U, which acts on other orbitals than our DFT code's, gave the d states 1 to 9 points more of the valence edge, in one made the lowest empty state another band's, and moved the d states' centre up by up to 0.4 eV and the anion's p down by up to 0.6 in the five where those were compared, while another choice of orbitals often changes a share by 10 to 60% of itself."}, "notes": ["Our DFT code projects the states on free atoms' orbitals, made orthogonal by Löwdin's method, and our own script averages over energy, so counts and shares are approximate.", "A shell's centre is the mean energy of the middle 80% of its filled states, over all its element's atoms, and its marks are the means around their 10% and 90% points. Its count includes its share of the bonds, so a formally empty shell has one too.", "What a shell has below the lowest energy that is counted, as in the 2s bands of N, O and F, is left out, so its count can be short.", "Energies are from the Fermi level, and states are counted down to −12 eV. A shell may have gaps between its marks, so its centre is a mean and needn't be a level. Weight in a distant band can pull a mark far out, and the centre too.", "The U lowers the filled states of the shell that it acts on and raises the empty ones, so these figures depend on its size.", "Densities of states are of both spins, and are converged to about 5%, except beside narrow peaks and in dips. Those at the Fermi level are averaged over about 0.1 eV, so beside a steep edge they take in its tail.", "The rest of the states lies in shells that aren't named, such as most elements' outer s, or in no orbital, as between the atoms. Most metals' empty p shells aren't projected on, so their neighbours' counts and shares take in part of that weight.", "The remaining notes are on the crystal's structure and ground state.", "r²SCAN+U can choose the wrong magnetic order, or give one to a crystal that really has none."], "caution": "The crystal's structure or ground state is in some doubt; see the notes after the results.", "values": {"filled_shells": {"Cu 3d": {"electrons_per_atom": 9.3, "centre_eV": -5.02, "lower_mark_eV": -7.3, "upper_mark_eV": -3.4}, "Pd 4d": {"electrons_per_atom": 8.5, "centre_eV": -3.15, "lower_mark_eV": -6.8, "upper_mark_eV": -1.4}, "O 2p": {"electrons_per_atom": 5.0, "centre_eV": -5.43, "lower_mark_eV": -7.8, "upper_mark_eV": -2.1}}, "states_at_the_fermi_level_per_eV_per_atom": 0.14, "mean_states_per_eV_per_atom_in_ranges_from_the_fermi_level": {"−1.5 to 0 eV": 0.28, "−0.3 to 0 eV": 0.2, "0 to 0.3 eV": 0.32, "0 to 1.5 eV": 0.41}, "shares_at_the_fermi_level_percent": {"Pd 4d": 61, "O 2p": 23, "Cu 3d": 4, "the rest": 12}, "states_at_the_fermi_level_per_eV_per_atom_of_its_element": {"Cu 3d": 0.022, "Pd 4d": 0.33, "O 2p": 0.063}}, "structure": {"cell": {"a": 2.956, "b": 3.015, "c": 5.253}, "sites": [["Cu", "1a", 0, 0, 0], ["Pd", "1h", 0.5, 0.5, 0.5], ["O", "2s", 0.5, 0, 0.2409]], "relaxed_in": "r²SCAN+U (U = 3 eV on Cu)", "starting_structure": "a calculated one from the Open Quantum Materials Database"}, "ground_state": {"method": "r²SCAN+U", "program": "our DFT code", "energy_above_hull_meV_per_atom": 60, "magnetic_order": "antiferromagnetic"}, "notes_on_the_results": {"notes": ["Within 1.5 eV of the Fermi level the density of states, per eV and atom and averaged over about 0.1 eV, is highest (0.81) at −1.30 eV. Within 1.5 eV of the Fermi level it is lowest (0.11) at −0.80 eV.", "The remaining notes are on the crystal's structure and ground state.", "The crystal lies 60 meV per atom above another structure of this formula, one from the Materials Project in space group Pmna.", "The electrons with a U may settle in several states, and this is the lowest that a search found in this cell.", "The crystal comes out as a metal with its U, which suits insulators: a U favours moments, and an order of charges or orbitals that would open a gap can be missed."]}, "run_times": {"this_property": ["Our DFT code, r²SCAN+U single point with density of states (8 atoms, 567 k-points, 3,328-point k-mesh for the density of states, spin-polarised): 32 s on 16 vCPUs (Intel Xeon)."]}}